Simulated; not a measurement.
{"formula": "Ni(AsF6)2", "space_group": "P-1", "property": "one free layer's structure and bands, and the energy to peel it off the crystal", "method": {"name": "r²SCAN+U+rVV10 (U = 2.4 eV on Ni), with HSE06 for the gap that is marked so", "program": "dft", "known_error": "Layers with moments or a Hubbard U are all but untested against measurement, and in our tests of r²SCAN+rVV10 on others its exfoliation energies lay within the wide scatter of measurements for three crystals and 35% under the one measurement for a fourth, the gaps of 11 monolayers were on average a fifth narrower than tunnelling spectra give on a substrate (which itself narrows them), and the ionisation energies of three dichalcogenides were within 0.15 eV of the usual values on a substrate, so that with the narrow gaps their affinities came out 0.4 to 0.6 eV too large, while wide-gap BN's ionisation energy was 1.5 eV too small. Those tests were all without HSE06."}, "notes": ["The gap is called direct or indirect in the zone of the layer's magnetic cell.", "Here k is in the reciprocal vectors of the layer's cell.", "The layer's gap and levels depend on the Hubbard U, and on the program: in our tests on three such layers, two programs' gaps differed by 0.03 to 0.5 eV.", "The layer's values leave out spin–orbit coupling.", "The free layer keeps the order of spins that it has within the crystal, and no other was tried.", "The shortest contact between the crystal's layers is F–F.", "The layer was relaxed with about 14 Å of vacuum between its images, keeping its symmetry, and wasn't tested for distortions or unstable vibrations. Its cell is converged to about 0.3% by its stress, with any steps made between relaxations in fixed cells.", "The space group and the ground state are the bulk crystal's, as are the sizes of the errors in the later notes, though their warnings about the method hold for the layer too.", "The remaining notes are on the crystal's structure and ground state.", "In our tests on five chlorides and bromides, the gap in r²SCAN with a U was up to 1.5 eV too narrow. We have tested no fluoride, whose gap may be several eV too narrow.", "r²SCAN+U+rVV10 can choose the wrong magnetic order, or give one to a crystal that really has none."], "caution": "Some of these results are doubtful; see the notes after them.", "values": {"exfoliation_energy_meV_per_Å2": 15.5, "exfoliation_energy_meV_per_atom": 23, "layer_band_gap_eV": 5.13, "layer_gap_is_direct": null, "layer_least_direct_gap_eV": 5.14, "layer_least_direct_gap_at": "k = (0.5, −0.5)", "layer_band_gap_hse06_eV": 6.29, "layer_ionisation_energy_eV": 10.77, "layer_electron_affinity_eV": 5.64, "layer_magnetic_order": "antiferromagnetic", "layer_thickness_between_outermost_nuclei_Å": 6.83, "layer_strain_when_freed_percent": {"least": -0.3, "greatest": 0.2}, "layer_spacing_in_the_crystal_Å": 7.93, "shortest_contact_between_layers_Å": 2.82}, "structure": {"free_layer": {"layer_group_in_its_standard_setting": "p-1", "cell": {"a": 4.776, "b": 9.142, "gamma": 90.34}, "columns": ["element", "x", "y", "height_Å", "moment_within_its_sphere_μB"], "atoms": [["Ni", 0.0, 0.0, 0.0, 1.77], ["Ni", 0.5, 0.5, 0.0, -1.77], ["As", 0.0124, 0.683, -2.072, 0.0], ["As", 0.5124, 0.183, -2.072, 0.0], ["As", 0.4876, 0.817, 2.072, 0.0], ["As", 0.9876, 0.317, 2.072, 0.0], ["F", 0.3399, 0.2473, -3.413, 0.0], ["F", 0.8399, 0.7473, -3.413, 0.0], ["F", 0.1461, 0.5354, -2.859, 0.0], ["F", 0.6461, 0.0354, -2.859, 0.0], ["F", 0.3018, 0.7891, -2.277, 0.0], ["F", 0.8018, 0.2891, -2.277, 0.0], ["F", 0.2078, 0.0791, -1.596, 0.02], ["F", 0.7078, 0.5791, -1.596, -0.02], ["F", 0.3647, 0.3255, -1.045, -0.02], ["F", 0.8647, 0.8255, -1.045, 0.02], ["F", 0.1587, 0.615, -0.514, -0.02], ["F", 0.6587, 0.115, -0.514, 0.02], ["F", 0.3413, 0.885, 0.514, 0.02], ["F", 0.8413, 0.385, 0.514, -0.02], ["F", 0.1353, 0.1745, 1.045, 0.02], ["F", 0.6353, 0.6745, 1.045, -0.02], ["F", 0.2922, 0.4209, 1.596, -0.02], ["F", 0.7922, 0.9209, 1.596, 0.02], ["F", 0.1982, 0.7109, 2.277, 0.0], ["F", 0.6982, 0.2109, 2.277, 0.0], ["F", 0.3539, 0.9646, 2.859, 0.0], ["F", 0.8539, 0.4646, 2.859, 0.0], ["F", 0.1601, 0.2527, 3.413, 0.0], ["F", 0.6601, 0.7527, 3.413, 0.0]], "relaxed_in": "r²SCAN+U+rVV10 (U = 2.4 eV on Ni)"}, "bulk_crystal": {"cell": {"a": 4.777, "b": 5.158, "c": 8.312, "alpha": 74.61, "beta": 89.84, "gamma": 62.49}, "sites": [["Ni", "1a", 0, 0, 0], ["As", "2i", 0.2601, 0.5067, 0.74], ["F", "2i", 0.0217, 0.2721, 0.4294], ["F", "2i", 0.0029, 0.7228, 0.8686], ["F", "2i", 0.0742, 0.2683, 0.7992], ["F", "2i", 0.4378, 0.7307, 0.7144], ["F", "2i", 0.4745, 0.7354, 0.0632], ["F", "2i", 0.4832, 0.7376, 0.3578]], "relaxed_in": "r²SCAN+U+rVV10 (U = 2.4 eV on Ni)", "starting_structure": "a guess, made by putting other elements into another crystal's structure, and relaxing or resizing it with learned potentials"}}, "ground_state": {"method": "r²SCAN+U+rVV10", "program": "dft", "energy_above_hull_meV_per_atom": 0, "magnetic_order": "antiferromagnetic"}, "notes_on_the_results": {"notes": ["The layer's gap comes out indirect, with its valence top at k = (0.5, −0.5) and its conduction bottom at k = (0.5, 0), but by under 0.1 eV, too little for the method to settle.", "In HSE06, by the DFT code, at the same positions and without spin–orbit coupling, the layer's gap is 6.29 eV. The crystal's gap in HSE06 is 6.29 eV.", "The cell given is the layer's magnetic one, with 2 times the area of its chemical cell."]}, "run_times": {"this_property": ["r²SCAN+U+rVV10 single point, 8 runs (30 atoms, spin-polarised): from 14 s to 18 s (both of those: 60 k-points) on 16 vCPUs (AMD EPYC), summing to 2.1 min.", "r²SCAN+U+rVV10 relaxation in a fixed cell, 5 runs (30 atoms, 15 k-points, spin-polarised, cell with vacuum): from 22 s (5 steps) to 25 s (6 steps) on 16 vCPUs (AMD EPYC), summing to 2.0 min.", "r²SCAN+U+rVV10 single point with band energies, 2 runs (30 atoms, 15 k-points, spin-polarised, cell with vacuum): 34 s (bands at 28 k-points) and 72 s (bands at 53 k-points) on 16 vCPUs (AMD EPYC).", "HSE06 single point with band energies (30 atoms, 8 k-points, bands at 3 k-points, spin-polarised, cell with vacuum): 55 s on 32 vCPUs (AMD EPYC).", "HSE06 single point with band energies (30 atoms, 16 k-points, bands at 3 k-points, spin-polarised): 51 s on 16 vCPUs (AMD EPYC).", "Together these used 2.3 vCPU-hours."]}}